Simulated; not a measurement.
{"formula": "FeB2", "space_group": "Pnma", "property": "effective masses", "method": {"name": "r²SCAN without spin–orbit coupling or phonons, as the bare bands' conductivity masses, averaged over each edge's carriers at 300 K", "program": "The DFT code and BoltzTraP2 26.3.1", "known_error": "We have no test on the edges of a gap that may lie between d levels, whose masses depend strongly on the functional."}, "notes": ["A carrier's mass is the harmonic mean over directions.", "The distance to the next band is the least at one k-point, among the states within 0.1 eV of the edge.", "Coordinates of k are in the reciprocal axes of the conventional cell.", "The remaining notes are on the crystal's structure and ground state.", "r²SCAN puts the magnetic metals Cr, Fe and Co too low in energy beside many of their compounds, so one that has been made can seem unstable, most of all where that element is among its competing phases.", "In an intermetallic compound, boride, carbide or silicide of a transition metal, the gap in r²SCAN can be too wide as well as too narrow."], "caution": "Some of these results are doubtful; see the notes after them.", "values": {"electron_mass_mₑ": 1.2, "electron_masses_by_direction_mₑ": {"along b": 0.78, "along c": 1.5, "along a": 2.2}, "electron_density_of_states_mass_mₑ": 2.1, "effective_density_of_conduction_states_at_300_K_per_cm3": 7.7e+19, "conduction_bottom_at": "zone-boundary point k = (0.5, 0, 0.5)", "distance_to_the_next_conduction_band_eV": 0.0, "hole_mass_mₑ": 0.94, "hole_masses_by_direction_mₑ": {"along a": 0.76, "along c": 0.91, "along b": 1.3}, "hole_density_of_states_mass_mₑ": 1.4, "effective_density_of_valence_states_at_300_K_per_cm3": 4.3e+19, "valence_top_at": "zone-boundary point k = (0, 0.5, 0.5)", "distance_to_the_next_valence_band_eV": 0.0}, "structure": {"cell": {"a": 4.788, "b": 4.775, "c": 3.714}, "sites": [["Fe", "4c", 0.0194, 0.25, 0.1248], ["B", "8d", 0.1615, 0.0687, 0.607]], "relaxed_in": "r²SCAN", "starting_structure": "a calculated one from the Materials Project"}, "ground_state": {"method": "r²SCAN", "program": "dft", "energy_above_hull_meV_per_atom": 40, "magnetic_order": "none"}, "notes_on_the_results": {"notes": ["Two bands meet at the conduction bottom.", "Two bands meet at the valence top.", "The gap of these bands, 0.54 eV, is well under HSE06's with spin–orbit coupling, 1.18, but HSE06 can overstate the gaps of such compounds, so either may be the nearer."]}, "run_times": {"this_property": ["r²SCAN single point with band energies (12 atoms, 250 k-points, bands at 112 k-points): 9 s on 4 vCPUs (AMD EPYC).", "r²SCAN single point with band energies, 4 runs (12 atoms, 250 k-points): from 6 s (bands at 246 k-points) to 8 s (bands at 320 k-points) on 16 vCPUs (AMD EPYC), summing to 28 s.", "BoltzTraP2, band interpolation and Boltzmann transport (12 atoms, 8 bands, 599 irreducible k-points): 10 s on 4 vCPUs (AMD EPYC).", "Together these used 8.7 vCPU-minutes."]}}